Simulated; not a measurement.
{"film": "amorphous In–Sn–Zn oxide (In:Sn:Zn = 1:1:1)", "defect": "an oxygen vacancy", "series": "Oxygen vacancies in amorphous In–Sn–Zn oxide (In:Sn:Zn = 1:1:1), from site to site", "method": "Plane-wave PAW DFT in our DFT code, at the one k-point (¼, ¼, ¼) and at the film's own fixed lattice. r²SCAN found the structures, with the middle of a smooth cutoff at 330 eV in the searches and then at 540 eV. HSE06, DD-PBE0 and HISS are single points at those structures, at 510 eV. DD-PBE0 has 1/ε∞ = 0.256 of exact exchange, by the film's calculated ε∞, and HISS is a double range-separated hybrid. An even number of electrons was relaxed without spin, and then tested for a lower magnetic state in r²SCAN, but in the hybrids only at saddles with a narrow gap. \"HSE06, relaxed\" is no single point, but has each structure converged again in HSE06. At each charge DFT relaxed starting structures about the site, and for a full shell that stayed there a learned potential proposed more. The lowest form at the site was taken, which needn't be the lowest in the cell. Where hops were searched, it then settled, step by step, into any lower minimum that it reaches with its electrons kept, either over less than 0.2 eV or, if that minimum is no hop away, by a way no higher than its lowest hop. Values are for the settled form unless they say otherwise. A vacancy lies at that O site of the perfect film which is left over when all O are matched to those by the least movement, so it can move while trapped electrons stay on some of the same metals. An ionised one often settles at another site, and its main level then includes that move. Annealing, which wasn't done, would let an ionised one find lower sites and the glass close up further about it, and so raise its levels. Where no other start held two electrons, some moved metals or an O by 1 to 3 Å to make room for them, and how fast such a form arises is unknown. A formation energy has the Fermi level at the conduction edge, counts O from ½O₂ and H from ½H₂ at rest, and has Kumagai and Oba's correction for a charge's images. A level (q/q′) is the Fermi level at which those charges tie. Levels are counted from the same method's conduction edge in the perfect cell, with its atoms at rest, so a negative one is in the gap and a positive one in the band. That edge is at Γ, from a 2×2×2 mesh. Electrons that spread over more than a quarter of the atoms are the band's, and give no value. Atoms' shares and charges, lengths and harmonic wavenumbers are r²SCAN's. A free energy adds the ideal gas and three modes for each atom that comes or goes, and no other change in the film's vibrations or edges. To see whether the glass itself had relaxed, each full shell's form was undone, with any missing O put back in the best of up to 25 holes. A form one hop away wasn't, and may include such a gain. It's the end of one of the lowest few hops, and others may end lower. A metal counts as bonded to O and to H within 2.65 and 2.45 Å for In, 2.6 and 2.35 Å for Sn and 2.5 and 2.25 Å for Zn. A bond to O is broken or made if it passes that by 0.15 Å on both sides. Coordinates are in Å from the O, the vacant site, the H or the middle of two H.", "film's_making": "The film is modelled by 6 cubic and periodic cells of 150 atoms, with no surface and no hydrogen of their own. They're fully oxidised (In at +3, Sn at +4, Zn at +2), so no cation dopes them, and they have no carriers. A learned potential cooled each from a melt, at 30 K/ps from 1,900 to 700 K, at no pressure. Its cations began mixed at random, and cells so small can't show whether they would separate. 1 more of this film's cells was dropped for beginning to crystallise. r²SCAN relaxed the cells to zero pressure, though a cube keeps a shear stress, mostly of 1 to 2 GPa, and aged them: it put a vacancy (neutral, and +2) or a proton at each O, or a hydride beside each metal atom, relaxed, undid that and relaxed again, and kept forms that were over 0.04 eV lower with no O–O or metal–metal bond. A wider search can still find lower ones. A sputtered or ALD film isn't made so, and its structure may differ.", "known_errors": "A random sample of defects was repeated, across some tens of amorphous oxides of In or Sn with various other cations. At the same structures, 34 r²SCAN levels differed in VASP by 0.03 eV, and 70 formation energies by 0.05 (root mean squares; 2 and 4% of the gap). From each method's conduction edge, 136 levels lay on average 0.53 eV higher in r²SCAN than in the RPA with G₀W₀'s edge, and 0.38 higher in HSE06 (20 and 14% of G₀W₀'s gap). DD-PBE0's and HISS's differed from the RPA's by 2 and 4% of it (root mean squares), though their gaps are 19 and 23% wider. None of those was a one-electron level, or that of a hydroxyl's own search. The following tests are of the same methods in amorphous In–Ga–Zn oxides, and not in this film. At 34 sites r²SCAN's search was repeated with twice the effort and another seed. Of their 60 forms, 49 kept their energy within 0.05 eV. Seven came out lower, by up to 0.4 eV (about 30% of r²SCAN's gap), and four higher, by up to 0.75. Forms in five compositions were relaxed again in cells eight times as large, in r²SCAN at the lower cutoff and with no new search. Some bare vacancies then gave their electrons to the band, and fell by 0.4 to 1.5 eV (30% of r²SCAN's gap or more), so the small cell can hold forms that a film wouldn't. They were all three neutral ones whose filled level lay within 0.3 eV of the conduction edge, three of 13 from there to 0.7, and seven of nine at +1 within 0.6, but none of 13 deeper forms. With electrons kept at the defect, 39 levels moved by 0.05 eV (root mean square; 4% of that gap), and 81 formation energies by 0.06, but 20 others, in which more than five atoms move over 0.5 Å, by 0.18 (15%). Where the ionised vacancy barely stays at its site, how far it settles depends on the search. ", "lab_check": "Nothing that this method gives for defects in this film has been checked against measurements. Against six measured amorphous oxides with Sn or Mg, HSE06's gaps were on average 31% too narrow, and HISS's and DD-PBE0's 12 and 15% off (root mean squares). What follows is of the same method in oxides of In, Ga and Zn alone. We found no measured thermodynamic level or formation energy of this defect in an amorphous film, so those and their trends with composition are unchecked. In crystalline ZnO, each method makes the vacancy deep, with no stable +1 charge, as is observed. Its filled level's depth there was 32% (1.0 eV) less than its absorption peak's energy in HSE06, which misses our bar of 0.8 eV, and 9 to 11% less in DD-PBE0 and HISS. With no bar set, 53 neutral vacancies' filled levels in amorphous InGaZnO₄ were compared with the mean optical depths of states in two sorts of transistor, which were put down to vacancies only by comparison with DFT. On average HSE06's were 17 and 31% too shallow, DD-PBE0's 36 and 13% too deep, and HISS's within 15%. HSE06's gap of amorphous InGaZnO₄ is 21% under measured ones, and DD-PBE0's and HISS's are 8 to 9% over.", "cell": {"atoms": "In20 Sn20 Zn20 O90", "side_Å": 12.32, "film's_density_g/cm³": 6.49}, "site": "cell 4, site 62 (Sn3Zn), an O that was chosen at random, apart from its cell's others", "that_O_in_the_perfect_film": {"its_metals_(and_how_many_O_each_has)": "Zn at 2.04 Å (4 O), Sn at 2.05 Å (5 O), Sn at 2.21 Å (6 O), Sn at 2.25 Å (6 O)", "Bader_charge_e": -1.32, "electron's_potential_energy_over_the_mean_at_O_eV": -0.54, "atoms_within_3.5_Å_xyz": "O 0.00 0.00 0.00; Zn -1.80 0.31 0.90; Sn 0.88 -1.42 1.19; Sn 0.95 1.69 1.05; Sn -0.86 -1.50 -1.44; O -0.18 -2.70 0.06; O 1.20 0.19 2.46; O -1.16 2.15 1.26; O 1.06 -1.38 -2.20; O -1.81 0.15 -2.19; O 2.66 1.03 0.14; O -1.62 -1.21 2.04; O 0.55 2.95 -0.48; In 2.51 0.19 -1.79; O 2.68 -1.75 0.38; Zn -0.54 1.19 -3.18; O -2.73 -2.07 -0.69"}, "cell's_gap_eV": {"r²SCAN": 1.08, "HSE06": 2.17, "DD-PBE0": 2.92, "HISS": 3.11, "HSE06, relaxed": 2.24}, "calculated_static_permittivity_in_the_correction": 15.0, "charges": [{"charge": "+2", "starting_structures": "26, of which 18 went to another place or bonding", "has_settled_at_another_O_site": {"its_metals_(and_how_many_O_each_has)": "Sn at 2.01 Å (5 O), Sn at 2.04 Å (6 O), In at 2.30 Å (7 O)", "Bader_charge_e": -1.28, "electron's_potential_energy_over_the_mean_at_O_eV": 0.02}, "from_the_chosen_site_Å": 2.71, "film's_change": {"furthest_move": "O by 1.92 Å", "move_over_0.5_Å": "8 O, 1 Sn, 1 Zn and 1 In", "bonds_broken": "2 In–O, 1 Sn–O and 2 Zn–O", "bonds_made": "2 In–O, 2 Sn–O and 4 Zn–O"}, "atoms_within_3.5_Å_xyz": "O -0.06 1.92 0.08; O 1.31 -1.49 0.37; Sn -0.72 1.22 -1.64; In -2.10 -0.64 1.09; O -1.44 -2.08 -0.32; Sn 1.68 1.71 1.00; O -2.47 0.55 -0.86; O 0.83 0.65 2.48; O 1.27 1.11 -2.14; Sn 1.12 -1.35 2.49; O -2.11 1.36 1.83; O -0.90 -1.72 2.43; In 0.46 -3.00 -0.85; O 3.23 0.92 0.07; Zn -1.46 2.96 0.96; O 0.86 -1.95 -2.71", "formation_energy_eV": {"r²SCAN": 1.91, "HSE06": 1.73, "DD-PBE0": 2.4, "HISS": 2.49, "HSE06, relaxed": 1.84}, "of_which_the_images'_correction_in_r²SCAN_eV": 0.36, "a_lower_form_one_hop_away": {"hop": "the vacancy moves", "barrier_in_r²SCAN_eV": 0.78, "formation_energy_eV": {"r²SCAN": 1.41, "HSE06": 1.59, "DD-PBE0": 2.26, "HISS": 2.77, "HSE06, relaxed": 1.69}}, "formation_energy_at_the_chosen_site,_before_it_settles_eV": {"r²SCAN": 3.76, "HSE06": 3.97, "DD-PBE0": 4.66, "HISS": 5.3}}, {"charge": "+1", "starting_structures": "5, of which 3 gave electrons to the conduction band", "trapped_electrons": {"of_the_highest_filled_level": "Sn with 5 O has 16% (and gains 0.38 e), Sn with 5 O has 5% (and gains 0.18 e)", "closest_of_those_metals": "Sn–Sn at 3.14 Å, against 3.11 in the perfect film"}, "film's_change": {"furthest_move": "O by 0.73 Å", "move_over_0.5_Å": "2 O", "bonds_broken": "1 In–O", "bonds_made": "1 In–O and 3 Zn–O"}, "trapped_electrons'_Kohn–Sham_level_eV": {"r²SCAN": -0.15, "HSE06": -0.57, "DD-PBE0": -1.25, "HISS": -1.07, "HSE06, relaxed": -0.95}, "formation_energy_eV": {"r²SCAN": 3.84, "HSE06": 3.95, "DD-PBE0": 4.32, "HISS": 4.98, "HSE06, relaxed": 4.0}, "of_which_the_images'_correction_in_r²SCAN_eV": 0.09}, {"charge": "0", "starting_structures": "40", "trapped_electrons": {"of_the_highest_filled_level": "Sn with 4 O has 19% (and gains 0.85 e), Zn with 4 O has 8% (and gains 0.13 e)", "closest_of_those_metals": "Sn–Zn at 2.91 Å, against 3.21 in the perfect film"}, "film's_change": {"furthest_move": "O by 0.45 Å"}, "atoms_within_3.5_Å_xyz": "Sn 0.84 -1.16 1.04; Zn -1.67 0.27 0.68; Sn 1.04 1.79 1.17; O -1.57 0.19 -1.80; Sn -0.91 -1.72 -1.52; O -1.11 2.09 1.22; O -0.19 -2.70 0.06; O 1.01 -1.41 -2.19; O -1.84 -1.21 1.87; O 2.69 1.12 0.18; O 1.28 0.33 2.61; O 0.58 2.91 -0.49; In 2.55 0.09 -1.69; O 2.69 -1.62 0.24; Zn -0.47 1.16 -3.11; O 1.41 1.36 -2.89", "trapped_electrons'_Kohn–Sham_level_eV": {"r²SCAN": -0.36, "HSE06": -0.92, "DD-PBE0": -1.61, "HISS": -1.46, "HSE06, relaxed": -1.08}, "formation_energy_eV": {"r²SCAN": 3.89, "HSE06": 3.64, "DD-PBE0": 3.68, "HISS": 4.11, "HSE06, relaxed": 3.64}}], "level_(+2/0)_from_the_conduction_edge_eV": {"r²SCAN": 0.99, "HSE06": 0.95, "DD-PBE0": 0.64, "HISS": 0.81, "HSE06, relaxed": 0.9}, "that_level_with_the_lower_forms_one_hop_away_eV": {"r²SCAN": 1.24, "HSE06": 1.03, "DD-PBE0": 0.71, "HISS": 0.67, "HSE06, relaxed": 0.98}, "stable_charge_at_the_conduction_edge,_before_any_hop": {"r²SCAN": "+2", "HSE06": "+2", "DD-PBE0": "+2", "HISS": "+2", "HSE06, relaxed": "+2"}, "those_methods_agree_on_it": true, "levels_with_every_charge_at_the_chosen_site_eV": {"(+2/0)": {"r²SCAN": 0.07, "HSE06": -0.16, "DD-PBE0": -0.49, "HISS": -0.6}, "(+2/+1)": {"r²SCAN": 0.08, "HSE06": -0.02, "DD-PBE0": -0.34, "HISS": -0.32}, "(+1/0)": {"r²SCAN": 0.05, "HSE06": -0.31, "DD-PBE0": -0.65, "HISS": -0.87, "HSE06, relaxed": -0.36}}, "correlation_energy_U_there,_the_second_electron's_level_less_the_first's_eV": {"r²SCAN": -0.03, "HSE06": -0.29, "DD-PBE0": -0.31, "HISS": -0.55}, "notes": ["At charge +1, in r²SCAN and HSE06, the highest filled level lies over the conduction edge or within 0.6 eV of it, so in a larger cell the band may take its electrons."], "note_on_the_runs": "A run of rough relaxations has up to four, with the time of all and the steps of the longest.", "run_times": ["rough r²SCAN relaxations of a search, in our DFT code, 32 runs (149 to 150 atoms): 56 to 1,395 s each on 4 vCPUs (AMD EPYC, Intel Xeon).", "relaxations with a learned potential, and not DFT, 2 runs (149 atoms): 6 to 13 s each on one shared H100.", "r²SCAN relaxation and single point, in our DFT code, 5 runs (149 to 150 atoms): 165 to 344 s each on 8 vCPUs (AMD EPYC, Intel Xeon).", "single points in HSE06, DD-PBE0, HISS, with the search for lower states, in our DFT code, 5 runs (149 to 150 atoms): 39 to 126 s each on one H100.", "HSE06 relaxation and single point, in our DFT code, 5 runs (149 to 150 atoms): 21 to 70 s each on one H100.", "the molecule O₂ in each method, in our DFT code (2 atoms): 66 s on one H200.", "r²SCAN force constants by finite differences, in our DFT code (150 atoms): 518 s on 8 vCPUs (Intel Xeon).", "single points in r²SCAN, HSE06, DD-PBE0, HISS, with the search for lower states, in our DFT code (150 atoms): 2,543 s on 32 vCPUs (Intel Xeon).", "single points in HSE06, with the search for lower states, in our DFT code (150 atoms): 622 s on 32 vCPUs (AMD EPYC)."]}